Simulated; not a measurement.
{"formula": "Ni7Rh", "space_group": "Fm-3m", "property": "electric field gradients and quadrupole couplings", "method": {"name": "r²SCAN", "program": "our DFT code", "known_error": "In our tests on 74 crystals, none a known magnet or with a U, 83 quadrupole couplings lay typically 10% from the measured ones, but small ones can be far off, and in four salts with nearly degenerate d orbitals Fe's Mössbauer splittings were mostly 1.6 to 3 times too large."}, "notes": ["The gradients are for atoms at rest. Vzz is the tensor's principal value of largest size. A coupling is the size of eQVzz/h, for the isotope's tabulated quadrupole moment Q (Stone, IAEA, INDC(NDS)-0833, 2021). A site's number counts its element's sites in the structure's order.", "The gradients are those of the magnetic state, whose order, uneven filling of the orbitals or slight distortion can give a site a gradient or an asymmetry that the structure's symmetry forbids. Where it makes a site's atoms differ, the largest is given. An NQR line leaves out the hyperfine field of that order, which would split it.", "The remaining notes are on the crystal's structure and ground state.", "r²SCAN can give a metal moments that are too large, or that the real one lacks, and can choose the wrong order."], "caution": "Some of these results are doubtful; see the notes after them.", "values": {"sites": {"Ni1": {"Vzz_1e21_V_per_m2": 0.0}, "Ni2": {"Vzz_1e21_V_per_m2": 1.3, "asymmetry": 0.86, "Vzz_axis": "along ⟨100⟩", "isotope": "61Ni", "quadrupole_coupling_size_MHz": 5.07, "highest_NQR_line_MHz": 2.83}, "Rh": {"Vzz_1e21_V_per_m2": 0.0}}}, "structure": {"cell": {"a": 7.075}, "sites": [["Ni", "4a", 0, 0, 0], ["Ni", "24d", 0, 0.25, 0.25], ["Rh", "4b", 0.5, 0.5, 0.5]], "relaxed_in": "r²SCAN", "starting_structure": "a calculated one from the Alexandria database"}, "ground_state": {"method": "r²SCAN", "program": "our DFT code", "energy_above_hull_meV_per_atom": 14, "magnetic_order": "ferromagnetic"}, "notes_on_the_results": {"notes": ["By Löwdin's projections, Ni2's d orbitals hold 8.77 electrons, and dxy + dx²−y² − (dxz + dyz)/2 − dz² is 0.00, with z along the axis of Vzz. These counts move charge from anions to cations, so they compare only between sites with like neighbours, and to about 0.03 electron. A positive imbalance makes Vzz more positive, but uneven p orbitals, which aren't counted, often outweigh it.", "The gradient at Ni2 is less sure than the known error says. In our repeats of gradients over 0.3 × 10²¹ V/m² that passed our other checks, our DFT code's and VASP's sizes differed by over a quarter at 17 of 48 sites of Ni and 12 of 44 of Ir, against 4% of all others.", "Where the asymmetry is near 1, Vzz's sign and axis say little."]}, "run_times": {"this_property": ["Our DFT code, r²SCAN single point with electric field gradients (8 atoms, 16×16×16 k-mesh, spin-polarised): 28 s on 16 vCPUs (AMD EPYC).", "Our DFT code, r²SCAN single point with electric field gradients (8 atoms, 13×13×13 k-mesh, spin-polarised): 51 s on 4 vCPUs (AMD EPYC).", "Our DFT code, r²SCAN single point (8 atoms, 1,024 k-points, spin-polarised): 33 s on 4 vCPUs (AMD EPYC).", "Together these used 13 vCPU-minutes."]}}